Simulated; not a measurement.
{"formula": "V4Cr3Rh", "space_group": "P4/mmm", "property": "optical response and colour of a metal", "method": {"name": "r²SCAN", "program": "dft", "known_error": "In our tests on 21 metals, its reflectance near 633 nm missed the measured one by 4 percentage points in the median, but by 19 to 28 in copper, TiN and AuAl₂, and in an earlier test by 38 in VN."}, "notes": ["The spectrum is that of independent particles, without local fields or spin–orbit coupling. The free electrons' damping isn't calculated, but taken as 0.1 eV. The transitions between bands are smeared by 0.1 eV, and their lifetimes, which would smooth peaks and dips, are left out.", "A reflectance is a flat surface's at normal incidence, and the colour is that of its mirror reflection in daylight. They and ε are means over polarisations. The film is free-standing and has that mean ε, and the sunlight is AM1.5G. The sphere is far smaller than the wavelength, and a value for a range is a mean over photon energy. The dip is the lowest clear local minimum from 390 to 750 nm, and its place is only rough.", "These are the figures of the magnetic order that is given, and can change much with that order. The plasma energy and colour can be far off if the moments are false.", "The lowest plasmon is taken as the first energy at which ε₁ rises through zero with an ε₂ under 2, or under 5 if that zero is sharp. The strongest peak of energy loss can lie far higher. Over 8 eV ε₁ often grazes zero, so the plasmon can be many eV wide, and another zero could have counted. Its energy hasn't been tested against measurement.", "The remaining notes are on the crystal's structure and ground state.", "r²SCAN puts the magnetic metals Cr, Fe and Co too low in energy beside many of their compounds, so one that has been made can seem unstable, most of all where that element is among its competing phases.", "r²SCAN can give a metal moments that are too large, or that the real one lacks, and can choose the wrong order."], "structure": {"cell": {"a": 4.177, "c": 5.923}, "sites": [["V", "4i", 0, 0.5, 0.2433], ["Cr", "1a", 0, 0, 0], ["Cr", "1b", 0, 0, 0.5], ["Cr", "1c", 0.5, 0.5, 0], ["Rh", "1d", 0.5, 0.5, 0.5]], "relaxed_in": "r²SCAN", "starting_structure": "a calculated one from the Alexandria database"}, "values": {"unscreened_plasma_energy_of_free_electrons_eV": 3.96, "polarisation_of_plasmon_and_onset": "none, as they are those of the mean ε", "lowest_plasmon_eV": 10.28, "interband_onset_eV": null, "reflectance_percent": {"450 nm": 61, "550 nm": 56, "633 nm": 56, "650 nm": 57}, "permittivity_at_633_nm": {"ε1": 8.4, "ε2": 30}, "dip_in_reflectance": {"wavelength_nm": 570, "reflectance_percent": 56}, "interband_ε2": {"0.5 eV": 81, "0.75 eV": 49, "1 eV": 39, "1.25 eV": 32, "1.5 eV": 31, "2 eV": 29, "3 eV": 29, "5 eV": 9.2}, "colour_CIELAB": {"L*": 80, "a*": 1, "b*": -4, "C*": 4}, "sunlight_absorbed_by_an_opaque_piece_percent": 39, "daylight_through_a_10_nm_film_percent": 14, "width_of_hyperbolic_range_eV": 0.0, "absorption_of_a_small_sphere_in_water_um2_per_um3": {"400 to 700 nm": 7.7, "700 to 1350 nm": 3.9}, "mean_interband_ε2_from_800_to_2500_nm": 43}, "ground_state": {"method": "r²SCAN", "program": "dft", "energy_above_hull_meV_per_atom": 35, "magnetic_order": "ferrimagnetic"}, "notes_on_the_results": {"notes": ["The free electrons' plasma energy is 3.96 eV (3.9 across c and 4.0 along c). The mean ε₁ first rises through zero at 1.07 eV, but with an ε₂ of 38 that is too damped to count as a plasmon. The lowest zero that is sharp, or has little loss, is the plasmon at 10.28 eV.", "The mean ε₂ of the transitions between bands is already over 1 at 0.3 eV, the lowest energy that is looked at, so no onset is given. A clear window, in which it stays under 1 just above the plasmon, is looked for only where the plasmon lies under 5 eV.", "The absorption of a small sphere of it in water has no strong, clear peak between 0.5 and 5 eV, but rises to 40 μm² per μm³ by 5 eV. The sphere's plasmon needs ε₁ near −3.5 and a small ε₂.", "From 0.84 eV to 1.11 eV, ε₁ is negative for one polarisation and positive for another, and that is the widest of several such stretches. But to count as hyperbolic it has to be larger in size than ε₂ in both, and no such range is 0.05 eV wide. Within that stretch it comes nearest at 1.04 eV, where ε is −2.2 + 38i across c and 2.1 + 42i along c."]}, "run_times": {"this_property": ["r²SCAN single point with independent-particle optics (8 atoms, 864 k-points, 131 bands, k·p interpolation between the k-points, spin-polarised): 2.9 min on 4 vCPUs (AMD EPYC)."]}}